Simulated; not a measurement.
{"formula": "ScSbSe", "space_group": "P4/nmm", "property": "dilute substitutional solute", "of": {"solute": "Si"}, "method": {"name": "r²SCAN supercell, relaxed in a fixed cell and corrected for its strain", "program": "dft", "known_error": "In pure non-magnetic metals, plain r²SCAN missed 22 measured heats of solution by 0.13 eV on average and up to 0.5, 32 changes of volume by 0.6 Å³ and up to 3.8, with transition metals' the worst, and 18 bindings with a vacancy by 0.07 eV and up to 0.2, and all three heats at saturation were 0.3 to 0.7 eV too high; no compound was checked."}, "notes": ["One atom of Si took the place of one of Se or Sb or Sc in a supercell of 48 atoms that repeats every 10.9 Å, and the atoms were relaxed in the fixed cell. Each of three unlike sites was calculated.", "The values leave out spin–orbit coupling."], "structure": {"origin_choice": 2, "cell": {"a": 3.855, "c": 9.831}, "sites": [["Sc", "2c", 0.25, 0.25, 0.1325], ["Sb", "2c", 0.25, 0.25, 0.4415], ["Se", "2c", 0.25, 0.25, 0.8557]], "relaxed_in": "r²SCAN", "starting_structure": "a calculated one from the Alexandria database"}, "values": {"replaces": "Se", "heat_of_solution_from_its_element_eV": 0.63, "chemical_potential_of_the_replaced_atom_for_that_heat_from_its_element_eV": -1.79, "heat_of_solution_at_saturation_eV": 0.63, "change_of_volume_Å3_per_solute_atom": -0.3}, "ground_state": {"method": "r²SCAN", "program": "dft", "energy_above_hull_meV_per_atom": 103, "magnetic_order": "none"}, "notes_on_the_results": {"notes": ["Its heat of solution on Se is 0.63 eV, counted from Si (space group Fd-3m). By these energies the host lies above a mixture of other phases, and so can't grow in equilibrium. The conditions that those would set stand in for its growth, with a chemical potential, counted from the element at 0 K, of −1.79 eV for Se. The heat would be 0.70 eV on Sb and 2.02 eV on Sc. None of the compounds of Si that were calculated would form first in that growth, so the heat at saturation is the same. The higher the heat at saturation, the less dissolves. The host lies 103 meV per atom above its competing phases of other formulas, and is taken as level with them for the chemical potentials, which is a convention: setting them by the host and some of those phases could move a heat by many times that much.", "With the Si on Se, relaxing moves the nearest atoms: 5 Sc by 0.09 Å inwards. The Si ends 0.08 Å off the site, and as nearest neighbours has 5 Sc at 2.65 to 2.70 Å. By the cell's stress and the host's bulk modulus, each atom of Si would shrink the crystal by 0.3 Å³, or 1% of a mean atom's volume. This state has no moments, and no run started with one on the solute.", "On Sb the Si would change the volume by −10.2 Å³, and has 4 Sb at 2.81 Å and 1 Sc at 2.89 Å. On Sc it would change the volume by +2.7 Å³, and has 5 Se at 2.72 to 3.11 Å and 1 Sb at 2.74 Å.", "No site between the atoms was calculated. Each cell was relaxed again after the Si had been pushed 0.3 Å off its place, so that no symmetry could hold it. That gained no more than 0.02 eV. A lower form may still have been missed. Zero-point motion and the entropy of vibrations are left out."]}, "run_times": {"this_property": ["Choice of a supercell: 2 s on 16 vCPUs (AMD EPYC).", "r²SCAN single point, 3 runs (6 atoms, 1,176 k-points): 16 s each on 4 vCPUs (Intel Xeon), summing to 48 s.", "r²SCAN single point, 6 runs (48 atoms): from 18 s (16 k-points, spin-polarised) to 98 s (147 k-points) on 16 vCPUs, summing to 5.5 min.", "r²SCAN relaxation in a fixed cell, 9 runs (48 atoms, 16 k-points): from 12 s (4 steps) to 2.0 min (5 steps) on 16 vCPUs, summing to 7.5 min.", "Together these used 3.5 vCPU-hours.", "Its runs, timed or not, include those on the perfect crystal, but not any shared ones behind its elements' energies and its competing phases."]}}